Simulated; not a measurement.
{"formula": "RhIBr2", "space_group": "C2/m", "property": "electric field gradients and quadrupole couplings", "method": {"name": "r²SCAN+rVV10", "program": "dft", "known_error": "In our tests on 74 crystals, 83 quadrupole couplings of various elements lay typically 10% from the measured ones, and within 25% four times in five, though small ones can be far off."}, "notes": ["The gradients are for atoms at rest. Vzz is the tensor's principal value of largest size. A coupling is the size of eQVzz/h, for the isotope's tabulated quadrupole moment Q (Stone, IAEA, INDC(NDS)-0833, 2021).", "Spin–orbit coupling is left out, which can move the gradients at and beside I. In our tests it moved some heavy elements' by next to nothing, and Bi's in Bi₂Se₃ by over half.", "The remaining notes are on the crystal's structure and ground state.", "In our tests on compounds of Rh, Ir, Pd, Pt or Au with oxygen or a halogen, the gap in r²SCAN+rVV10 was typically 30 to 50% narrower than HSE06's, which may itself be too wide."], "structure": {"cell": {"a": 6.373, "b": 11.413, "c": 6.432, "beta": 106.52}, "sites": [["Rh", "4g", 0, 0.1693, 0], ["I", "4i", 0.2251, 0, 0.2416], ["Br", "8j", 0.2553, 0.1779, 0.7705]], "relaxed_in": "r²SCAN+rVV10", "starting_structure": "a calculated one from the Open Quantum Materials Database"}, "values": {"sites": {"Rh": {"Vzz_1e21_V_per_m2": 1.42, "asymmetry": 0.11}, "I": {"Vzz_1e21_V_per_m2": -70.1, "asymmetry": 0.19, "isotope": "127I", "quadrupole_coupling_size_MHz": 1166, "highest_NQR_line_MHz": 347}, "Br": {"Vzz_1e21_V_per_m2": -41.3, "asymmetry": 0.3, "Vzz_axis": "at 88° to its shortest bond (to Rh)", "isotope": "79Br", "quadrupole_coupling_size_MHz": 309, "highest_NQR_line_MHz": 157}}}, "ground_state": {"method": "r²SCAN+rVV10", "program": "dft", "energy_above_hull_meV_per_atom": 0, "magnetic_order": "none"}, "notes_on_the_results": {"notes": ["By Löwdin's projections, Br's p orbital along the axis of Vzz holds 1.97 electrons, and the two across it 1.63 each on average. These counts move charge from anions to cations, so they compare only between sites with like neighbours, and to about 0.03 electron. In our tests such counts followed large changes of a gradient, but not always those of about 10%."]}, "run_times": {"this_property": ["r²SCAN+rVV10 single point with electric field gradients (8 atoms, 192 k-points): 34 s on 4 vCPUs (Intel Xeon).", "r²SCAN+rVV10 single point (8 atoms, 192 k-points): 52 s on 4 vCPUs (Intel Xeon).", "Together these used 5.7 vCPU-minutes."]}}